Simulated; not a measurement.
{"formula": "Tl2UO2Cl4", "space_group": "C2/m", "property": "electric field gradients and quadrupole couplings", "method": {"name": "r²SCAN+rVV10", "program": "dft", "known_error": "In our tests on 74 crystals, 83 quadrupole couplings of various elements lay typically 10% from the measured ones, and within 25% four times in five, though small ones can be far off."}, "notes": ["The gradients are for atoms at rest. Vzz is the tensor's principal value of largest size. A coupling is the size of eQVzz/h, for the isotope's tabulated quadrupole moment Q (Stone, IAEA, INDC(NDS)-0833, 2021). The gradients are calculated with harder PAW data than usual, which can change the gradients at elements other than U by about a tenth.", "Spin–orbit coupling is left out, which can move the gradients at and beside Tl and U. In our tests it moved some heavy elements' by next to nothing, and Bi's in Bi₂Se₃ by over half.", "The remaining notes are on the crystal's structure and ground state.", "Where empty 5f levels set the gap, that in r²SCAN+rVV10 can be far narrower than a hybrid functional's, and we haven't tested it against measurement.", "With spin–orbit coupling a gap in r²SCAN+rVV10 is usually too narrow, so it needn't be nearer the real one than the gap without."], "values": {"sites": {"Tl": {"Vzz_1e21_V_per_m2": -3.0, "asymmetry": 0.34}, "U": {"Vzz_1e21_V_per_m2": 70.5, "asymmetry": 0.12, "Vzz_axis": "towards a neighbouring O"}, "O": {"Vzz_1e21_V_per_m2": 0.56, "asymmetry": 0.64, "isotope": "17O", "quadrupole_coupling_size_MHz": 0.344, "highest_NQR_line_MHz": 0.097}, "Cl": {"Vzz_1e21_V_per_m2": -6.4, "asymmetry": 0.47, "isotope": "35Cl", "quadrupole_coupling_size_MHz": 12.6, "highest_NQR_line_MHz": 6.56}}}, "structure": {"cell": {"a": 11.145, "b": 7.411, "c": 5.449, "beta": 99.65}, "sites": [["Tl", "4i", 0.3347, 0, 0.6886], ["U", "2a", 0, 0, 0], ["O", "4i", 0.1239, 0, 0.2528], ["Cl", "8j", 0.1102, 0.2608, 0.7835]], "relaxed_in": "r²SCAN+rVV10", "starting_structure": "a calculated one, made by putting other elements into a structure from the Materials Project or the Crystallography Open Database and relaxing it with the learned potential PET-OMat"}, "ground_state": {"method": "r²SCAN+rVV10", "program": "dft", "energy_above_hull_meV_per_atom": 0, "magnetic_order": "none"}, "run_times": {"this_property": ["r²SCAN+rVV10 single point with electric field gradients (9 atoms, 192 k-points, 800 eV cutoff): 1.7 min on 4 vCPUs (Intel Xeon)."]}}